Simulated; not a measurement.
{"formula": "K2AgIn3Se6", "space_group": "C2/c", "property": "relaxed structure and ground state", "method": {"name": "r²SCAN+D3", "program": "dft", "in_general": "The crystal is relaxed with density functional theory in a plane-wave PAW code, using r²SCAN+D3, with spin. That is r²SCAN, a meta-GGA functional, with the D3(BJ) correction for dispersion forces. DFT starts from a learned potential's guess (PET-MAD or PET-OMat) where that lies near the starting structure, and from the starting structure too where the guess goes far. A few collinear magnetic orders are tried wherever a moment survives, and the relaxation keeps the starting symmetry unless such an order lowers it. All this is at 0 K, for perfectly ordered crystals, without zero-point energy, spin–orbit coupling or a Hubbard U. D3 adds an attraction between pairs of atoms, whose strength goes by their elements and their numbers of neighbours. It is used with Becke–Johnson damping and without its three-body term. D4 has one, but its pair terms differ too, since they depend on charges and have other fitted numbers. In the binding between layers, chains or molecules, that difference outweighed the triples in about half of 38 crystals that we compared. For some elements the pairs' strength can change abruptly with the number of neighbours, which put steps of up to 75 meV per atom in the energies of their measured crystals as we scaled the cells. Such steps turned up with Cr, Mn, Fe, Co, Ni, Ge, Mo, Tc, Ru, Pd, In, Sn, W, Re, Tl and Pb, though seldom with some of them."}, "notes": ["The dispersion term of r²SCAN+D3 can change abruptly with an atom's number of neighbours. As we scaled measured crystals' cells, this put steps of up to 5 meV per atom in the energies of some with In. We didn't check this crystal or its elements' references for such a step. One could make its cell and energy wrong."], "structure": {"cell": {"a": 11.678, "b": 11.671, "c": 21.26, "beta": 98.19}, "sites": [["K", "8f", 0.0695, 0.1769, 0.0838], ["K", "8f", 0.1547, 0.4498, 0.4161], ["Ag", "4e", 0, 0.0626, 0.25], ["Ag", "4e", 0, 0.5661, 0.25], ["In", "8f", 0.036, 0.185, 0.8904], ["In", "8f", 0.2128, 0.4369, 0.6104], ["In", "8f", 0.2468, 0.1865, 0.7499], ["Se", "8f", 0.0456, 0.3348, 0.5373], ["Se", "8f", 0.0997, 0.4254, 0.1743], ["Se", "8f", 0.1175, 0.054, 0.6736], ["Se", "8f", 0.1403, 0.2012, 0.3263], ["Se", "8f", 0.157, 0.0367, 0.963], ["Se", "8f", 0.1564, 0.3173, 0.8268]], "relaxed_in": "r²SCAN+D3", "starting_structure": "a calculated one from the Materials Project", "before_relaxation": {"space_group": "C2/c", "cell": {"a": 11.748, "b": 11.724, "c": 21.384, "beta": 98.1}, "sites": [["K", "8f", 0.0699, 0.1773, 0.0831], ["K", "8f", 0.1549, 0.4498, 0.4168], ["Ag", "4e", 0, 0.0625, 0.25], ["Ag", "4e", 0, 0.5653, 0.25], ["In", "8f", 0.0351, 0.1862, 0.8886], ["In", "8f", 0.2146, 0.4369, 0.6117], ["In", "8f", 0.2471, 0.186, 0.75], ["Se", "8f", 0.0483, 0.334, 0.5393], ["Se", "8f", 0.1006, 0.4261, 0.1748], ["Se", "8f", 0.1171, 0.0544, 0.6744], ["Se", "8f", 0.1397, 0.201, 0.3254], ["Se", "8f", 0.1564, 0.0385, 0.9609], ["Se", "8f", 0.1556, 0.3175, 0.8257]]}}, "values": {"volume_Å3_per_atom": 29.88, "density_g_per_cm3": 4.65, "formation_energy_eV_per_atom": -0.923, "band_gap_eV": 1.62, "least_direct_gap_eV": 1.62, "magnetic_order": "none"}, "notes_on_the_results": {"notes": ["Relaxed K₂AgIn₃Se₆: space group C2/c, 48 atoms in the primitive cell, 29.88 Å³ per atom, 4.65 g/cm³", "Neighbours: K1 and K2 have 7 Se at 3.29 to 3.67 Å. Ag1 and Ag2 have 4 Se at 2.65 to 2.68 Å [AgSe₄ tetrahedron, angles 104 to 118°]. In1, In2 and In3 have 4 Se at 2.57 to 2.60 Å [InSe₄ tetrahedron, angles 100 to 120°]. Se1 and Se5 have 2 In at 2.60 Å (105° apart) and 3 K at 3.29 to 3.67 Å. Se2, Se3, Se4 and Se6 have 2 In at 2.57 to 2.59 Å, 1 Ag at 2.65 to 2.68 Å and 2 K at 3.30 to 3.49 Å. The shortest K–Ag distance is 3.97 Å.", "Formation energy: −0.923 eV per atom, from bcc K (space group Im-3m), fcc Ag (space group Fm-3m), fcc In (space group Fm-3m, not its usual form) and trigonal Se (space group P3_121).", "Magnetism: no moments survive from a start with parallel spins.", "Band gap (r²SCAN+D3): 1.62 eV, direct, at Γ."]}, "run_times": {"this_calculation": ["The learned potential PET-MAD, first guess at the structure, which DFT may not use (48 atoms): 10 s on 4 vCPUs (AMD EPYC).", "r²SCAN+D3 single point, 2 runs (48 atoms): 28 s (9 k-points, spin-polarised) and 41 s (36 k-points) on 16 vCPUs (AMD EPYC).", "r²SCAN+D3 relaxation (48 atoms, 9 k-points, 6 steps): 30 s on 16 vCPUs (AMD EPYC).", "r²SCAN+D3 single point with band energies, 2 runs (48 atoms, 9 k-points): 17 s (bands at 5 k-points) and 56 s (bands at 40 k-points) on 16 vCPUs (AMD EPYC).", "s-dftd3, D3 dispersion energies at several volumes (48 atoms): 1 s on 4 vCPUs (Intel Xeon).", "Together these used 47 vCPU-minutes."]}}